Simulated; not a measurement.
{"formula": "HfZrPd4Zn2", "space_group": "P4/mmm", "property": "orbital make-up of the electronic states", "method": {"name": "r²SCAN, with Löwdin's projections of the states", "program": "our DFT code", "known_error": "In our tests on 61 crystals, our DFT code and VASP agreed within 0.05 eV on a centre and 1 point on a share nine times in ten, but another choice of orbitals often changes a share by 10 to 60% of itself, and typically moves a centre by 0.1 eV, or by 0.3 for an early metal's d and 0.7 for a metal's p."}, "notes": ["Our DFT code projects the states on free atoms' orbitals, made orthogonal by Löwdin's method, and our own script averages over energy, so counts and shares are approximate.", "A shell's centre is the mean energy of the middle 80% of its filled states, over all its element's atoms, and its marks are the means around their 10% and 90% points. Its count includes its share of the bonds, so a formally empty shell has one too.", "In our tests against measurement (in arXiv:1505.05245 and arXiv:2007.11150), r²SCAN put the d states of Zn and Cd 1.6 to 3.2 eV too high.", "Energies are from the Fermi level, and states are counted down to −12 eV, or −17 for Hf 5d, Zr 4d and Zn 3d. A shell may have gaps between its marks, so its centre is a mean and needn't be a level. Weight in a distant band can pull a mark far out, and the centre too.", "Densities of states are of both spins, and are converged to about 5%, except beside narrow peaks and in dips. Those at the Fermi level are averaged over about 0.1 eV, so beside a steep edge they take in its tail.", "The rest of the states lies in shells that aren't named, such as most elements' outer s, or in no orbital, as between the atoms. Most metals' empty p shells aren't projected on, so their neighbours' counts and shares take in part of that weight.", "These states are calculated without spin–orbit coupling, which would split Hf 5d."], "caution": "The crystal's structure or ground state is in some doubt; see the notes after the results.", "structure": {"cell": {"a": 4.486, "c": 6.42}, "sites": [["Hf", "1a", 0, 0, 0], ["Zr", "1d", 0.5, 0.5, 0.5], ["Pd", "4i", 0, 0.5, 0.2469], ["Zn", "1b", 0, 0, 0.5], ["Zn", "1c", 0.5, 0.5, 0]], "relaxed_in": "r²SCAN", "starting_structure": "a calculated one from the Open Quantum Materials Database"}, "values": {"filled_shells": {"Hf 5d": {"electrons_per_atom": 3.0, "centre_eV": -3.0, "lower_mark_eV": -5.8, "upper_mark_eV": -0.3}, "Zr 4d": {"electrons_per_atom": 3.0, "centre_eV": -2.83, "lower_mark_eV": -5.6, "upper_mark_eV": -0.3}, "Pd 4d": {"electrons_per_atom": 9.3, "centre_eV": -3.71, "lower_mark_eV": -5.1, "upper_mark_eV": -2.4}, "Zn 3d": {"electrons_per_atom": 10.0, "centre_eV": -7.3, "lower_mark_eV": -7.4, "upper_mark_eV": -6.8}}, "states_at_the_fermi_level_per_eV_per_atom": 0.54, "mean_states_per_eV_per_atom_in_ranges_from_the_fermi_level": {"−1.5 to 0 eV": 0.44, "−0.3 to 0 eV": 0.59, "0 to 0.3 eV": 0.51, "0 to 1.5 eV": 0.44}, "shares_at_the_fermi_level_percent": {"Zr 4d": 25, "Pd 4d": 22, "Hf 5d": 21, "the rest": 31}, "states_at_the_fermi_level_per_eV_per_atom_of_its_element": {"Hf 5d": 0.92, "Zr 4d": 1.06, "Pd 4d": 0.24, "Zn 3d": 0.008}}, "ground_state": {"method": "r²SCAN", "program": "our DFT code", "energy_above_hull_meV_per_atom": 29, "magnetic_order": "none"}, "notes_on_the_results": {"notes": ["Within 1.5 eV of the Fermi level the density of states, per eV and atom and averaged over about 0.1 eV, is highest (0.78) at −0.60 eV. It stays above half of that from −0.83 to +0.88 eV. Within 1.5 eV of the Fermi level it is lowest (0.18) at −1.15 eV.", "The remaining notes are on the crystal's structure and ground state.", "Started from a learned potential's guess instead, DFT relaxes the crystal into another form, with space group P4/mmm and 15.90 Å³ per atom, which is 21 meV per atom lower, and which the energy above the hull doesn't count."]}, "run_times": {"this_property": ["Our DFT code, r²SCAN single point with density of states (8 atoms, 384 k-points, 2,250-point k-mesh for the density of states): 15 s on 16 vCPUs (AMD EPYC)."]}}